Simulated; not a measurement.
{"formula": "GaSe", "space_group": "P6_3/mmc", "property": "point defect", "of": {"defect": "Se vacancy"}, "method": {"name": "r²SCAN+rVV10 supercell at one k-point, searched from several starting structures in PBEsol, corrected for its size, and set against HSE06's band edges", "program": "VASP 6.6.1, with our DFT code for the band edges and the permittivity, and pydefect 0.10.1 for the correction", "known_error": "Seven anion vacancies' levels were 0.6 eV from measured ones on average; formation energies were 0.5 eV off for Schottky and Frenkel pairs, nearly all in halides, and a like calculation of neutral oxygen vacancies was 0.8 eV off."}, "notes": ["Charges from +2 to −2 were calculated, in a supercell of 56 atoms whose images lie 9.9 Å apart. There, at one mean-value k-point, away from Γ, VASP relaxed 16 defect structures with PBEsol, and then, with r²SCAN+rVV10, the best at each charge that the defect held. A relaxation stops, often at its first step in the second functional, once it is predicted to gain under 4 meV more in the first or 8 meV in the second, and that gain is counted. One that runs out of steps may have up to 50 meV left. The size correction (after Kumagai and Oba) uses a static permittivity of 6.0 to 10.3 by axis.", "The remaining notes are on the crystal's structure and ground state.", "The gap in r²SCAN+rVV10 is typically 20 to 30% too narrow, by our tests."], "caution": "Some of these results are doubtful; see the notes after them.", "values": {"host_band_gap_eV": 1.88, "stable_charges": [0, -1, -2], "transition_levels": [{"charges": "0/-1", "above_valence_band_eV": 1.08, "below_conduction_band_eV": 0.8}, {"charges": "-1/-2", "above_valence_band_eV": 1.47, "below_conduction_band_eV": 0.41}], "formation_energy_with_fermi_level_at_valence_band_top_eV": {"+2": 2.42, "+1": 2.13, "0": 1.73, "-1": 2.81, "-2": 4.28}, "formation_energy_with_fermi_level_in_mid_gap_eV": 1.73, "growth_for_these_energies": {"favours_the_defect": "most", "chemical_potentials_from_elements_at_0_K_eV": {"Se": -1.35}, "in_equilibrium_with": ["elemental Ga"]}, "opposite_growth": {"chemical_potentials_from_elements_at_0_K_eV": {"Se": -0.77}, "in_equilibrium_with": ["solid Ga₂Se₃ from the Materials Project"], "adds_to_formation_energy_eV": 0.59}, "unpaired_electrons": {"0": 0, "-1": 1, "-2": 0}, "capture_of_a_carrier": {"charge_before": -1, "captures": "hole", "zero_phonon_line_eV": 1.08, "relaxation_energy_eV": 0.38, "mean_phonon_energy_meV": 17, "huang_rhys_factor": 22.8, "classical_barrier_to_nonradiative_capture_eV": 0.32, "emission_peak_if_radiative_eV": 0.7, "emission_width_at_300_K_eV": 0.34}}, "structure": {"cell": {"a": 3.754, "c": 16.115}, "sites": [["Ga", "4f", "1/3", "2/3", 0.1745], ["Se", "4f", "1/3", "2/3", 0.6027]], "relaxed_in": "r²SCAN+rVV10", "starting_structure": "a measured one from the Crystallography Open Database"}, "ground_state": {"method": "r²SCAN+rVV10", "program": "our DFT code", "energy_above_hull_meV_per_atom": 0, "magnetic_order": "none"}, "notes_on_the_results": {"notes": ["Aligned by the mean electrostatic potential, HSE06's valence-band top lies 0.19 eV below r²SCAN+rVV10's, and its conduction-band bottom 0.26 eV above r²SCAN+rVV10's, whose gap is 1.44 eV with the supercell's settings. Unless it is said below, a deep level stays put while those edges move, so its depth changes by that edge's shift.", "No positive state was found to be stable in the gap (though the crossing (+1/0) lies only 0.40 eV inside the valence band).", "At a charge of 0, its 3 nearest Ga (at first 2.46 Å away) move about 0.3 Å inwards. At a charge of −1, with one unpaired electron and 49% of the atoms' spin on three Ga, its 3 nearest Ga (at first 2.46 Å away) move by 0.3 to 0.6 Å inwards. At a charge of −2, its 3 nearest Ga (at first 2.46 Å away) move by 0.3 to 0.8 Å inwards.", "At a charge of +2 it or the atoms near it can rearrange, but the best such structure that was found misses being stable by 0.69 eV where it comes nearest: its 3 nearest Ga (at first 2.46 Å away) move about 0.4 Å outwards.", "At a charge of −1 the defect can capture a hole from the valence-band top, which frees 1.08 eV. The atoms then move, by 5.4 amu^½ Å in mass-weighted distance, and give 0.38 eV to phonons, so the emission peaks at 0.70 eV. Of that relaxation, 0.07 eV is the correction for the cell's size, mostly for the ions' polarisation beyond it. The motion and its forces are only those within the cell. By the forces that set off that motion, the phonons' mean energy is 17 meV, and so the Huang–Rhys factor is 23. That makes the band 0.19 eV wide at half its height in the cold, and 0.34 eV at 300 K. The two states' parabolas cross 0.32 eV up, which is the classical barrier to capture without light. Any error in HSE06's gap passes into these energies. Stiff modes rule the phonons' mean energy, so the Huang–Rhys factor is a lower bound. In our tests in GaN, this method's emission peaks were 0.15 to 0.9 eV too low.", "At a charge of +1, where it isn't stable, the last carriers may be the band's own, which only so small a cell holds near the defect."]}, "run_times": {"this_property": ["Our DFT code, r²SCAN single point, 2 runs (8 atoms): 7 s (72 k-points) and 7 s (300 k-points) on 4 vCPUs (AMD EPYC).", "Our DFT code, r²SCAN single point with band energies, 3 runs (8 atoms): from 6 s (72 k-points, bands at 8 k-points) to 11 s (72 k-points, bands at 56 k-points) on 4 vCPUs (AMD EPYC), summing to 23 s.", "Our DFT code, HSE06 single point with band energies (8 atoms, 98 k-points, bands at 3 k-points): 51 s on 16 vCPUs (AMD EPYC).", "Our DFT code, r²SCAN DFPT Γ-point phonons, permittivity and Born charges with their ground state (8 atoms, 128 k-points, 432-point k-mesh for the density and further k-points of its own for the field's response): 32 s on 16 vCPUs (AMD EPYC).", "pydefect, finite-size charge corrections, 17 runs: 2 to 3 s each on 4 vCPUs, summing to 44 s.", "Its runs, timed or not, include those on the perfect crystal, and any on an element, but not those behind its hull of competing phases."]}}